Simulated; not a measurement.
{"formula": "Y3Zn3Si", "space_group": "Imm2", "property": "a calculation that gave no result", "of": {"calculation": "magnetocrystalline anisotropy", "settings": {"functional": "r2SCAN", "self-consistent": false}}, "method": {"name": "magnetocrystalline anisotropy, for the crystal as relaxed in r²SCAN", "program": "dft"}, "notes": ["The remaining notes are on the crystal's structure and ground state.", "r²SCAN can give a metal moments that are too large, or that the real one lacks, and can choose the wrong order."], "caution": "The crystal's structure or ground state is in some doubt; see the notes after the results.", "structure": {"cell": {"a": 4.022, "b": 4.093, "c": 18.699}, "sites": [["Y", "2a", 0, 0, 0], ["Y", "2a", 0, 0, 0.3744], ["Y", "2b", 0, 0.5, 0.1789], ["Zn", "2a", 0, 0, 0.5463], ["Zn", "2a", 0, 0, 0.8248], ["Zn", "2b", 0, 0.5, 0.7486], ["Si", "2b", 0, 0.5, 0.6203]], "relaxed_in": "r²SCAN", "starting_structure": "a calculated one from the Alexandria database"}, "ground_state": {"method": "r²SCAN", "program": "dft", "energy_above_hull_meV_per_atom": 64, "magnetic_order": "ferromagnetic", "kind_of_order_is_decided_in_this_method": false}, "notes_on_the_results": {"notes": ["The anisotropy is not settled, since the spins' response to spin–orbit coupling could not be solved.", "The remaining notes are on the crystal's structure and ground state.", "The magnetic order is undecided, since a rougher run with opposed spins, which are slight within the atomic spheres, ended near or below parallel spins and wasn't followed up."]}, "run_times": {"this_calculation": ["r²SCAN single point with force-theorem magnetic anisotropy, stopped by an error (7 atoms, 243 k-points, spin-polarised): 49 s on 16 vCPUs (Intel Xeon)."]}}